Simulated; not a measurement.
{"formula": "K3MnIn3Br8", "space_group": "R-3m", "property": "magnetic ground state among collinear orders", "method": {"name": "r²SCAN+U+rVV10 (U = 1.7 eV on Mn)", "program": "dft", "known_error": "On oxides and halides with a U in our tests, it told rightly whether a magnet has a net moment or is an antiferromagnet in 158 of 184, missed measured ordered moments by 0.3 μB on average, and gave an order to 10 of 11 that really have none. Its competing phases and elements may have used any of our builds. Put on one zero, their energies agreed within 0.13 meV per atom in nine of ten, but about one magnetic run in fifty ended in another state."}, "notes": ["The moments are spins alone, and a site's is that within a sphere whose radius is about 0.4 of its atom's shortest bond.", "In our tests on five chlorides and bromides, the gap in r²SCAN with a U was up to 1.5 eV too narrow."], "caution": "Some of these results are doubtful; see the notes after them.", "values": {"magnetic_order": "ferromagnetic", "kind_of_order_is_decided_in_this_method": false, "net_moment_μB_per_formula_unit": 5.0, "magnetisation_T": 0.11, "site_moments_μB": {"Mn": 4.59}, "list_of_orders": [{"order": "spins opposed in 2/3 of the Mn–Mn pairs at 9.14 Å", "energy_meV_per_magnetic_atom": -0.3}, {"order": "spins opposed in 1/3 of the Mn–Mn pairs at 9.14 Å", "energy_meV_per_magnetic_atom": -0.2}, {"order": "spins opposed in all of the Mn–Mn pairs at 9.14 Å", "energy_meV_per_magnetic_atom": -0.1}, {"order": "parallel spins", "energy_meV_per_magnetic_atom": 0}]}, "structure": {"cell": {"a": 9.202, "c": 22.321}, "sites": [["K", "9d", 0.5, 0, 0.5], ["Mn", "3a", 0, 0, 0], ["In", "9e", 0.5, 0, 0], ["Br", "6c", 0, 0, 0.2478], ["Br", "18h", 0.1401, 0.8599, 0.0709]], "relaxed_in": "r²SCAN+U+rVV10 (U = 1.7 eV on Mn)", "starting_structure": "a calculated one from the Alexandria database"}, "ground_state": {"method": "r²SCAN+U+rVV10", "program": "dft", "energy_above_hull_meV_per_atom": 61}, "notes_on_the_results": {"notes": ["By their coarse meshes of k-points, the list's energies can be several meV off.", "The magnetic order is undecided, since the lowest states are too close to rank with confidence. One of them has opposed spins and no net moment, and the values are for another. The spins lie 9.1 Å or more apart and hardly couple, so they would be paramagnetic at all but the lowest temperatures.", "No state is clearly lower than this one, of those found from four collinear starts. The list's distances and energies, per Mn, are from rougher runs with fewer k-points, on the structure relaxed from parallel spins. With the full k-points, and relaxed only where that promised a gain, the best other state lies 0.3 meV per Mn lower. That is so slight that parallel spins are shown by convention."]}}